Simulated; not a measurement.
{"formula": "RaSr5Se6", "space_group": "C2/m", "property": "electric field gradients and quadrupole couplings", "method": {"name": "r²SCAN+rVV10", "program": "dft", "known_error": "In our tests on 74 crystals, 83 quadrupole couplings of various elements lay typically 10% from the measured ones, and within 25% four times in five, though small ones can be far off."}, "notes": ["The gradients are for atoms at rest. Vzz is the tensor's principal value of largest size. A coupling is the size of eQVzz/h, for the isotope's tabulated quadrupole moment Q (Stone, IAEA, INDC(NDS)-0833, 2021). A site's number counts its element's sites in the structure's order.", "We haven't compared a gradient at Ra with measurement, so the known error doesn't cover it.", "The values leave out spin–orbit coupling.", "The remaining notes are on the crystal's structure and ground state.", "Nearly all the compounds of Ra from which the hull is built are copies of like elements' compounds, so a missing competing phase is likelier than usual.", "The gap in r²SCAN+rVV10 is typically 20 to 30% too narrow, by our tests.", "With spin–orbit coupling a gap in r²SCAN+rVV10 is usually too narrow, so it needn't be nearer the real one than the gap without."], "values": {"sites": {"Ra": {"Vzz_1e21_V_per_m2": 1.5, "asymmetry": 0.61}, "Sr1": {"Vzz_1e21_V_per_m2": -3.1, "asymmetry": 0.54, "Vzz_axis": "towards a neighbouring Se", "isotope": "87Sr", "quadrupole_coupling_size_MHz": 22.8, "highest_NQR_line_MHz": 3.72}, "Sr2": {"Vzz_1e21_V_per_m2": -0.74, "asymmetry": 0.25, "Vzz_axis": "at 49° to its shortest bond (to Se)", "isotope": "87Sr", "quadrupole_coupling_size_MHz": 5.46, "highest_NQR_line_MHz": 0.906}, "Sr3": {"Vzz_1e21_V_per_m2": 1.73, "asymmetry": 0.18, "Vzz_axis": "at 82° to its shortest bond (to Se)", "isotope": "87Sr", "quadrupole_coupling_size_MHz": 12.8, "highest_NQR_line_MHz": 2.12}, "Se1": {"Vzz_1e21_V_per_m2": -3.3, "asymmetry": 0.51}, "Se2": {"Vzz_1e21_V_per_m2": -3.29, "asymmetry": 0.25}}}, "structure": {"cell": {"a": 7.774, "b": 13.462, "c": 7.767, "beta": 109.53}, "sites": [["Ra", "2a", 0, 0, 0], ["Sr", "2d", 0, 0.5, 0.5], ["Sr", "4g", 0, 0.3328, 0], ["Sr", "4h", 0, 0.1654, 0.5], ["Se", "4i", 0.2599, 0, 0.7424], ["Se", "8j", 0.2413, 0.327, 0.7434]], "relaxed_in": "r²SCAN+rVV10", "starting_structure": "a guess, made by putting other elements into another crystal's structure, with its cell estimated from like compounds, by learned potentials and a fit to DFT's volumes"}, "ground_state": {"method": "r²SCAN+rVV10", "program": "dft", "energy_above_hull_meV_per_atom": 22, "magnetic_order": "none"}, "run_times": {"this_property": ["r²SCAN+rVV10 single point with electric field gradients (12 atoms, 5×5×5 k-mesh): 8 s on 16 vCPUs (AMD EPYC)."]}}